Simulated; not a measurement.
{"formula": "SrCa2CoF8", "space_group": "P2/m", "property": "refractive index and optical absorption", "method": {"name": "r²SCAN+U by independent particles, moved to HSE06's gap, without excitons, local fields, phonons or spin–orbit coupling", "program": "dft", "known_error": "We have no test on magnets, and in our tests on 54 other crystals with direct gaps over 1.2 eV, it missed the refractive index measured below the gap by 3% on average."}, "notes": ["In a magnet one shift for all transitions is crude, and those within an ion's own shell, which colour many such crystals, are missing.", "The onsets share the error of HSE06's gap. In our tests on 44 magnetic insulators of 3d metals, HSE06 missed the measured gap, mostly an edge of absorption, by 0.7 eV on average, and was usually too wide.", "The remaining notes are on the crystal's structure and ground state.", "In our tests on five chlorides and bromides, the gap in r²SCAN with a U was up to 1.5 eV too narrow. We have tested no fluoride, whose gap may be several eV too narrow.", "r²SCAN+U can choose the wrong magnetic order, or give one to a crystal that really has none."], "structure": {"cell": {"a": 3.9, "b": 7.576, "c": 5.41, "beta": 92.22}, "sites": [["Sr", "1a", 0, 0, 0], ["Ca", "2l", 0.5, 0.2643, 0.5], ["Co", "1b", 0, 0.5, 0], ["F", "2m", 0.4934, 0, 0.7338], ["F", "2n", 0.4688, 0.5, 0.2313], ["F", "4o", 0.0163, 0.2749, 0.7527]], "relaxed_in": "r²SCAN+U (U = 2.3 eV on Co)", "starting_structure": "a calculated one from the Alexandria database"}, "values": {"refractive_index_at_long_wavelengths": 1.5, "electronic_permittivity": 2.25, "refractive_index_at_589_nm": 1.51, "birefringence_at_long_wavelengths": 0.007, "birefringence_at_589_nm": 0.007, "abbe_number": 86, "onset_of_direct_absorption_at_1_per_μm_eV": 6.72, "onset_above_band_gap_eV": 0.86, "onset_of_direct_absorption_at_10_per_μm_eV": 7.47, "direct_absorption_at_589_nm_per_μm": 0, "efficiency_of_an_ideal_solar_cell_0.5_μm_thick_by_direct_absorption_percent": 0.0}, "ground_state": {"method": "r²SCAN+U", "program": "dft", "energy_above_hull_meV_per_atom": 53, "magnetic_order": "antiferromagnetic"}, "notes_on_the_results": {"notes": ["Every transition is moved up by 1.09 eV, which makes the least direct gap 5.87 eV, as in HSE06. That is also its band gap, to within 0.02 eV.", "The transition across r²SCAN+U's least direct gap is forbidden or nearly so: its Kane energy 2|p|²/m is under 0.01 eV. No transition at that point up to 3.0 eV higher has a mean Kane energy of 1 eV.", "Direct absorption that is under 1 per μm, but can still matter in a thick piece, begins at the least direct gap of 5.87 eV.", "Some polarisation reaches 1 per μm at 6.70 eV, and each has done so by 7.12 eV. But they don't all reach it at once until 7.42 eV.", "Up to 13 eV, the mean ε₂, smoothed by 0.1 eV, has a peak of 0.42 at 7.6 eV."]}, "run_times": {"this_property": ["HSE06 single point with band energies (24 atoms, 20 k-points, bands at 3 k-points, spin-polarised): 52 s on 16 vCPUs (AMD EPYC).", "r²SCAN+U single point with independent-particle optics, 2 runs (24 atoms, 120 k-points, spin-polarised): 40 s (1 k-point for the optics, 85 empty bands) and 16 min (110 empty bands, k·p interpolation between the k-points) on 16 vCPUs (AMD EPYC).", "Together these used 4.6 vCPU-hours."]}}